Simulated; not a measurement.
{"formula": "GaAs", "space_group": "F-43m", "property": "Bader charges", "method": {"name": "r²SCAN, with Bader's analysis of the density", "program": "our DFT code", "known_error": "In our tests on over 100 crystals, our DFT code's and VASP's mean charges of an element differed by 0.01 e in the median, and by about 0.3 e at most, in perchlorates, where our DFT code's match a calculation with all the electrons."}, "notes": ["A Bader charge is not an oxidation state: in a salt it's usually smaller, and in an alloy it also counts how the atoms share the space.", "Our own script averages the atoms' charges, and gives any maximum of the density on a bond between two like atoms of a non-metal or metalloid to those atoms."], "structure": {"cell": {"a": 5.666}, "sites": [["Ga", "4a", 0, 0, 0], ["As", "4c", 0.25, 0.25, 0.25]], "relaxed_in": "r²SCAN", "starting_structure": "a measured one from the Crystallography Open Database"}, "values": {"mean_charges_e": {"Ga": 0.76, "As": -0.76}, "mean_basin_volumes_Å3": {"Ga": 16.7, "As": 28.8}}, "ground_state": {"method": "r²SCAN", "program": "our DFT code", "energy_above_hull_meV_per_atom": 0, "magnetic_order": "none"}, "notes_on_the_results": {"notes": ["The remaining notes are on the crystal's structure and ground state.", "At its size, the gap in r²SCAN is typically 20 to 40% too narrow, by our tests, and can be under half the real one."]}, "run_times": {"this_property": ["Our DFT code, r²SCAN single point with Bader charges (2 atoms, 9×9×9 k-mesh): 2 s on 4 vCPUs (AMD EPYC)."]}}